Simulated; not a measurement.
{"formula": "Nb2Mo4Zn3C3", "space_group": "C2/c", "property": "electric field gradients and quadrupole couplings", "method": {"name": "r²SCAN", "program": "dft", "known_error": "In our tests on 74 crystals, 83 quadrupole couplings of various elements lay typically 10% from the measured ones, and within 25% four times in five, though small ones can be far off."}, "notes": ["The gradients are for atoms at rest. Vzz is the tensor's principal value of largest size. A coupling is the size of eQVzz/h, for the isotope's tabulated quadrupole moment Q (Stone, IAEA, INDC(NDS)-0833, 2021). A site's number counts its element's sites in the structure's order."], "caution": "Some of these results are doubtful; see the notes after them.", "values": {"sites": {"Nb": {"Vzz_1e21_V_per_m2": 6.81, "asymmetry": 0.17, "Vzz_axis": "at 51° to its shortest bond (to C)", "isotope": "93Nb", "quadrupole_coupling_size_MHz": 52.7, "highest_NQR_line_MHz": 8.76}, "Mo1": {"Vzz_1e21_V_per_m2": 1.01, "asymmetry": 0.86, "isotope": "95Mo", "quadrupole_coupling_size_MHz": 0.537, "highest_NQR_line_MHz": 0.145}, "Mo2": {"Vzz_1e21_V_per_m2": 1.11, "asymmetry": 0.74, "isotope": "95Mo", "quadrupole_coupling_size_MHz": 0.588, "highest_NQR_line_MHz": 0.162}, "Zn1": {"Vzz_1e21_V_per_m2": -6.02, "asymmetry": 0.77, "isotope": "67Zn", "quadrupole_coupling_size_MHz": 17.8, "highest_NQR_line_MHz": 4.88}, "Zn2": {"Vzz_1e21_V_per_m2": -5.96, "asymmetry": 0.74, "isotope": "67Zn", "quadrupole_coupling_size_MHz": 17.6, "highest_NQR_line_MHz": 4.86}, "C1": {"Vzz_1e21_V_per_m2": 0.43, "asymmetry": 0.31}, "C2": {"Vzz_1e21_V_per_m2": 0.34, "asymmetry": 0.97}}}, "structure": {"cell": {"a": 9.137, "b": 5.28, "c": 13.813, "beta": 102.97}, "sites": [["Nb", "8f", 0.0504, 0.0845, 0.8989], ["Mo", "8f", 0.1107, 0.4174, 0.0818], ["Mo", "8f", 0.2221, 0.4156, 0.4184], ["Zn", "4e", 0, 0.4352, 0.25], ["Zn", "8f", 0.239, 0.1549, 0.2491], ["C", "4c", 0.25, 0.25, 0], ["C", "8f", 0.0799, 0.2405, 0.5]], "relaxed_in": "r²SCAN", "starting_structure": "a calculated one from the Open Quantum Materials Database"}, "ground_state": {"method": "r²SCAN", "program": "dft", "energy_above_hull_meV_per_atom": 95, "magnetic_order": "none"}, "notes_on_the_results": {"notes": ["By Löwdin's projections, Nb's d orbitals hold 4.21 electrons, and dxy + dx²−y² − (dxz + dyz)/2 − dz² is +0.01, with z along the axis of Vzz. These counts move charge from anions to cations, so they compare only between sites with like neighbours, and to about 0.03 electron. A positive imbalance makes Vzz more positive, but uneven p orbitals, which aren't counted, often outweigh it.", "At Mo1, Mo2, Zn1, Zn2, C1 and C2, a coarser mesh of k-points may change the gradient by up to a quarter, or by 0.04 × 10²¹ V/m² where it is small.", "Where the asymmetry is near 1, Vzz's sign and axis say little."]}, "run_times": {"this_property": ["r²SCAN single point with electric field gradients, 2 runs (24 atoms): 22 s (300 k-points) and 35 s (576 k-points) on 16 vCPUs (AMD EPYC).", "r²SCAN single point (24 atoms, 300 k-points): 24 s on 16 vCPUs (AMD EPYC).", "Together these used 22 vCPU-minutes."]}}